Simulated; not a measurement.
{"material": "an amorphous solid of 98.0% SnO₂, 2.0% Sb₂O₅ by moles", "nominal_atomic_percent": {"O": 66.89, "Sb": 1.32, "Sn": 31.79}, "how_its_cells_were_made": "The learned potential PET-MAD-S 1.6 cooled 6 melts of about 100 atoms (starting temperature 3300 to 3600 K) at 72 to 80 K/ps, with its pressure corrected to DFT's, to 45% of their starting temperature, and then to 300 K in a few ps. VASP, in r²SCAN+rVV10 without spin, then relaxed each glass's atoms and volume at 0 K. Springs kept the hot anions from pairing. So fast a quench leaves more disorder than a real glass has, and the composition may really crystallise or unmix.", "cell": "Number 1 of 6. One cell's values scatter about the glass's.", "atoms_in_the_cell": {"O": 67, "Sb": 2, "Sn": 31}, "structure": {"method": "A learned potential's quench, last relaxed in r²SCAN+rVV10 by our DFT code.", "cubic_cell_side_angstrom": 10.717, "positions_angstrom": {"O": [[4.18, 4.43, 3.84], [2.75, 6.67, 8.52], [10.34, 0.22, 10.66], [2.71, 9.07, 7.66], [8.98, 5.61, 0.63], [5.95, 5.07, 9.06], [5.54, 1.15, 3.65], [8.3, 10.01, 2.08], [10.28, 9.91, 4.92], [6.74, 0.48, 6.58], [1.3, 3.19, 9.9], [1.33, 4.87, 7.55], [6.97, 5.37, 6.74], [10.7, 10.26, 7.39], [6.11, 10.1, 9.25], [2.18, 4.41, 1.98], [7.34, 3.18, 5.15], [8.54, 8.77, 10.35], [8.69, 7.28, 5.29], [0.97, 8.37, 0.75], [5.4, 2.17, 9.97], [5.61, 7.67, 8.38], [6.0, 5.28, 1.02], [1.47, 5.5, 4.72], [4.27, 10.39, 5.91], [5.28, 8.87, 3.55], [8.39, 9.06, 7.5], [3.02, 7.8, 5.34], [9.3, 5.2, 3.45], [2.02, 3.03, 5.73], [5.89, 8.33, 6.02], [2.18, 10.34, 9.81], [7.34, 3.63, 2.5], [4.23, 0.84, 8.09], [9.01, 1.43, 3.56], [3.9, 6.88, 2.64], [2.83, 1.82, 3.63], [8.57, 0.81, 8.43], [5.21, 10.44, 1.25], [0.57, 5.7, 10.36], [3.74, 8.13, 10.55], [1.72, 1.67, 7.76], [3.71, 5.44, 10.65], [4.27, 5.69, 6.22], [8.01, 3.66, 10.13], [8.52, 7.54, 2.11], [9.89, 4.51, 5.83], [0.03, 8.12, 9.14], [9.95, 1.8, 5.95], [7.51, 1.15, 0.5], [2.68, 1.47, 0.71], [0.55, 7.32, 6.39], [4.76, 2.76, 5.92], [9.72, 3.77, 8.45], [6.08, 7.94, 0.79], [3.58, 3.6, 8.5], [4.89, 2.94, 1.85], [0.27, 0.2, 2.45], [8.48, 6.42, 8.6], [9.9, 2.85, 1.33], [0.03, 7.64, 3.63], [7.85, 9.88, 4.75], [0.3, 2.95, 3.75], [1.86, 0.2, 5.33], [2.89, 9.98, 2.26], [6.82, 3.06, 7.74], [6.35, 6.01, 3.85]], "Sb": [[10.32, 6.23, 4.86], [7.87, 4.6, 8.4]], "Sn": [[3.21, 1.45, 6.26], [4.82, 7.1, 4.57], [2.21, 4.91, 9.41], [6.53, 1.22, 8.54], [9.06, 8.77, 3.6], [0.35, 1.02, 4.26], [5.75, 3.16, 4.05], [4.75, 9.41, 7.7], [10.15, 4.0, 10.54], [5.95, 10.28, 4.85], [7.63, 5.76, 2.3], [1.23, 9.21, 6.15], [2.13, 3.75, 3.83], [9.64, 9.86, 9.05], [0.4, 3.17, 7.03], [4.05, 4.99, 1.86], [5.14, 4.22, 7.31], [9.25, 1.02, 1.57], [6.54, 3.05, 0.63], [7.47, 7.37, 7.02], [2.34, 6.26, 6.48], [2.02, 8.33, 9.49], [5.26, 6.68, 10.09], [2.88, 1.72, 9.43], [1.39, 10.42, 0.92], [8.8, 0.06, 6.41], [6.98, 9.78, 0.48], [9.96, 7.31, 0.24], [4.31, 8.64, 1.75], [4.0, 1.08, 2.2], [9.04, 3.34, 4.2]]}}, "density": {"method": "The volume that VASP's r²SCAN+rVV10 gave after the learned potential's quench.", "known_error": "It was 4% from the measured density (root mean square) in 45 oxide glasses and dense films.", "g_per_cm3": 6.74}, "thermal_conductivity": {"method": "Calculated by the harmonic theory of Allen and Feldman, in r²SCAN+rVV10 without spin, by our plane-wave PAW DFT code. That relaxed the cell's atoms again at its volume, to 0.003 eV/Å, and found its force constants by perturbation theory, at 500 eV and Γ. They were interpolated to 4×4×4 wavevectors, with the long-ranged forces of the Born charges. A mode's diffusivity sums its couplings to the others by the heat flux, and we gave that sum's delta function a Gaussian's standard deviation of 1.2 meV, which is four spacings of the lower half of the modes. The modes have Bose–Einstein statistics, and the structure is frozen at every temperature. Anharmonicity, the long free paths of sound waves, any electrons' heat and a film's interfaces are left out.", "known_error": "It usually reads low, and it failed its check on films. For about 55 bulk oxide glasses at room temperature, it gave a median 0.8 of the measured value, and 0.65 to 1.1 for eight in ten. About a quarter of those were measured as diffusivities, which we multiplied by our own heat capacities. For 19 oxide and nitride films the median was 0.8 too, but that range was 0.5 to 1.6, and it predicted the changes between one laboratory's films no better than assuming none. In–Zn and In–Ga–Zn oxides read 0.45 to 0.75, and no oxide of Hf or Zr could be checked. Other temperatures are nearly unchecked, and the cold values can be much lower still, as Si₃N₄'s was at 100 K.", "cautions": ["Some of these results are doubtful; see the notes after them."], "at_300_k_w_per_m_k": 0.861, "along_x_y_and_z_at_300_k_w_per_m_k": [0.846, 0.892, 0.844], "by_temperature_w_per_m_k": {"100 K": 0.448, "150 K": 0.606, "200 K": 0.721, "250 K": 0.803, "300 K": 0.861, "400 K": 0.932, "500 K": 0.972, "600 K": 0.995}, "notes_on_the_results": {"cautions": ["In this cell, some interpolated modes away from Γ are imaginary, and are left out."]}}, "dielectric_response": {"method": "Perturbation theory in r²SCAN+rVV10 by our DFT code, on a shifted 2×2×2 mesh, with the ions' part from the harmonic modes at Γ. One soft mode can dominate that part in a cell.", "known_error": "These weren't themselves checked against measurements. In 356 oxide cells both constants were a median 2% above those of a method in VASP, whose static constant erred by about 25% against measured oxides. That one was 1.6 to 1.8 times too high for five of nine films with much La or Zr, and only 0.4 to 0.6 of the four highest measured constants, those of Nb₂O₅, SrTa₂O₆, LaLuO₃ and a bismuth borate.", "electronic_dielectric_constant": 4.47, "static_dielectric_constant": 19.8, "mean_born_charges_e": {"O": -2.09, "Sb": 4.63, "Sn": 4.23}}, "run_times": ["r²SCAN+rVV10 relaxation, perturbation theory with a field and Allen–Feldman sums in our DFT code (100 atoms): 618 s on 16 vCPUs (AMD EPYC)."]}